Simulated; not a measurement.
{"formula": "BaSrZnGe", "space_group": "F-43m", "property": "orbital make-up of the electronic states", "method": {"name": "r²SCAN, with Löwdin's projections of the states", "program": "our DFT code", "known_error": "In our tests on 61 crystals, our DFT code and VASP agreed within 0.05 eV on a centre and 1 point on a share nine times in ten, but another choice of orbitals often changes a share by 10 to 60% of itself, and typically moves a centre by 0.1 eV, or by 0.3 for an early metal's d and 0.7 for a metal's p."}, "notes": ["Our DFT code projects the states on free atoms' orbitals, made orthogonal by Löwdin's method, and our own script averages over energy, so counts and shares are approximate.", "A shell's centre is the mean energy of the middle 80% of its filled states, over all its element's atoms, and its marks are the means around their 10% and 90% points. Its count includes its share of the bonds, so a formally empty shell has one too.", "In our tests against measurement (in arXiv:1505.05245 and arXiv:2007.11150), r²SCAN put the d states of Zn and Cd 1.6 to 3.2 eV too high.", "Energies are from the Fermi level, and states are counted down to −17 eV. A shell may have gaps between its marks, so its centre is a mean and needn't be a level. Weight in a distant band can pull a mark far out, and the centre too.", "Densities of states are of both spins, and are converged to about 5%, except beside narrow peaks and in dips. Those at the Fermi level are averaged over about 0.1 eV, so beside a steep edge they take in its tail.", "The rest of the states lies in shells that aren't named, such as most elements' outer s, or in no orbital, as between the atoms. Most metals' empty p shells aren't projected on, so their neighbours' counts and shares take in part of that weight.", "The empty d shells of Ba and Sr are projected on for the shares, and not for the counts.", "The d shells of Ba and Sr are wide enough to take in part of the neighbours' states, so their weight at the Fermi level can be too high.", "These states are calculated without spin–orbit coupling, which would split Ba 5p."], "caution": "The crystal's structure or ground state is in some doubt; see the notes after the results.", "structure": {"cell": {"a": 7.905}, "sites": [["Ba", "4a", 0, 0, 0], ["Sr", "4b", 0.5, 0.5, 0.5], ["Zn", "4c", 0.25, 0.25, 0.25], ["Ge", "4d", 0.75, 0.75, 0.75]], "relaxed_in": "r²SCAN", "starting_structure": "a calculated one from the Alexandria database"}, "values": {"filled_shells": {"Ba 5p": {"electrons_per_atom": 6.0, "centre_eV": -13.83, "lower_mark_eV": -13.9, "upper_mark_eV": -13.7}, "Zn 3d": {"electrons_per_atom": 10.0, "centre_eV": -7.6, "lower_mark_eV": -7.7, "upper_mark_eV": -7.5}, "Ge 4s": {"electrons_per_atom": 1.8, "centre_eV": -7.55, "lower_mark_eV": -7.8, "upper_mark_eV": -6.6}, "Ge 4p": {"electrons_per_atom": 4.1, "centre_eV": -1.21, "lower_mark_eV": -2.6, "upper_mark_eV": -0.6}}, "states_at_the_fermi_level_per_eV_per_atom": 0.06, "mean_states_per_eV_per_atom_in_ranges_from_the_fermi_level": {"−1.5 to 0 eV": 0.72, "−0.3 to 0 eV": 0.1, "0 to 0.3 eV": 0.073, "0 to 1.5 eV": 0.56}, "shares_at_the_fermi_level_percent": {"Ge 4p": 33, "Ba 5d": 20, "Sr 4d": 15, "Ge 4s": 6, "the rest": 25}, "states_at_the_fermi_level_per_eV_per_atom_of_its_element": {"Ba 5d": 0.049, "Sr 4d": 0.037, "Zn 3d": 0.0, "Ge 4s": 0.014, "Ge 4p": 0.079}}, "ground_state": {"method": "r²SCAN", "program": "our DFT code", "energy_above_hull_meV_per_atom": 128, "magnetic_order": "none"}, "notes_on_the_results": {"notes": ["Within 1.5 eV of the Fermi level the density of states, per eV and atom and averaged over about 0.1 eV, is highest (1.14) at −1.45 eV. It stays above half of that from −1.78 to −0.53 eV, which reaches beyond those 1.5 eV. Within 1.5 eV of the Fermi level it is lowest (0.033) at +0.05 eV.", "The remaining notes are on the crystal's structure and ground state.", "The ground state's bands, in r²SCAN, touch or overlap only slightly, and that functional can close a real gap."]}, "run_times": {"this_property": ["Our DFT code, r²SCAN single point with density of states, 2 runs (4 atoms, 8×8×8 k-mesh, 15×15×15 k-mesh for the density of states): 20 to 24 s each on 4 vCPUs (AMD EPYC).", "Of these, the runs added for the analysis of the shells (methods run: r²SCAN) used 96 vCPU-seconds.", "Of these, the runs added for the analysis of the Fermi level (methods run: r²SCAN) used 80 vCPU-seconds.", "A calculation may also rest on runs that weren't added for it."]}}